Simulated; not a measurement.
{"property": "how strain changes a hop's barrier", "host": "rutile SnO2", "formula": "SnO2", "defect": "an interstitial Be", "symbol": "Be_i", "method": "Plane-wave PAW DFT, in a supercell of 120 sites with one k-point away from Γ, Gaussian smearing of 0.01 eV and no symmetry, at 0 K and without vibrations, dispersion or spin–orbit coupling. The starts are the lowest form and the highest saddle of the lowest path for long-range travel that a search with elastic bands had found in r²SCAN, without strain and with an older build. r²SCAN relaxed the atoms to 0.005 eV/Å without strain, and to 0.01 at each strain of the series. The saddle, to twice those forces, came from a minimum-mode search that tested its curvature and order once but not its ends, and was mostly followed by relaxations across that mode and our own Newton steps along it. HSE06 and PBEsol each moved the atoms again, without strain. Each method has its own lattice and elastic constants, and its cutoff's middle is 570 eV in r²SCAN, 510 eV in HSE06 and 510 eV in PBEsol. Each relaxed cell was searched for lower electronic states. A strained one starts from the unstrained structure and magnetic order, so another form may come lower under strain. Dipoles come from the stress less the perfect supercell's, averaged over the defect's own symmetry. Charged formation energies have Kumagai and Oba's correction, with r²SCAN's static permittivity and its slope in the strain. Their dipoles take the band edge's own slope, in place of the program's estimated offset. A barrier is a plain difference of energies.", "known_error": "This kind missed its check against measurements. The main methods missed five measured migration volumes, all small, by 93% of their mean size on average. Only one was in a host with a gap, germanium, where r²SCAN has the right sign but over twice the size. No saddle's anisotropy was checked. A migration volume can depend on the supercell's size, mostly in oxides and Ge. In r²SCAN a larger supercell changed 13 of 77 migration volumes by over 10% and 0.5 Å³, with a median of 19% among those. Ten of them were among the 32 in oxides, and two among the five in Ge.", "definitions": "Strain and stress are positive in tension. The conventional cell's a lies along x and its b in the plane of x and y, and tensors are listed as xx, yy, zz, yz, xz and xy. The elastic dipole is minus the formation energy's slope in the strain, with the atoms' chemical potentials fixed. The relaxation volume is that energy's slope in the pressure, where 1 Å³ is 6.24 meV/GPa. It's the crystal's change of volume at a fixed number of sites. An atom's listed neighbours are only its nearest, and may leave out bonds that are over about a tenth longer. A charged defect's values depend on where its electrons go, and have the Fermi level tied to the valence band's top unless they name the conduction band. Where a strain splits either edge, dipoles and slopes take its mean. The barrier is the saddle's energy over the lowest form's, which needn't lie beside it, and leaves out the defect's formation. The migration dipole is the saddle's less the mean over the lowest form's orientations, and a positive migration volume means that pressure raises the barrier. Under biaxial strain the crystal is a film on the named plane with a free face, and under uniaxial stress a bar along the named direction with free sides, both by linear elasticity. Slopes are for the printed orientation under each equivalent plane or direction. The series takes at each sign the one that lowers the energy most, as if the defect could turn, and does so for the form and the saddle separately, so it gives the easiest copy of this hop, which needn't be enough for long-range travel. The barrier's slopes hold only while a strain splits the lowest form's orientations by less than kT.", "notes": ["This charge needn't be the stable one at a given Fermi level.", "Without strain, one such path runs only along one line, or any equivalent one, and the search found none as low that spreads further."], "host_crystal": {"space_group": "P4_2/mnm", "a_b_c_Å": {"r²SCAN": [4.76, 4.76, 3.201], "HSE06": [4.755, 4.755, 3.188], "PBEsol": [4.769, 4.769, 3.212]}, "volume_per_atom_Å3": {"r²SCAN": 12.08, "HSE06": 12.01, "PBEsol": 12.18}, "bulk_modulus_GPa": {"r²SCAN": 203, "HSE06": 206, "PBEsol": 187}, "elastic_constants_in_r²SCAN_GPa": {"C11": 255, "C12": 174, "C13": 152, "C33": 437, "C44": 100, "C66": 205}, "band_gap_eV": {"r²SCAN": 1.78, "HSE06": 2.94, "PBEsol": 0.92}, "gap_under_pressure_meV_per_GPa": {"r²SCAN": 53.5, "HSE06": 55.0, "PBEsol": 53.6}}, "lowest_form": {"charge": 2, "net_spin_μB": 0, "structure_in_r²SCAN": {"point_group_within_0.1_Å": "-4", "in_words": "One Be lies between the sites, with 4 O at 1.65 Å.", "nearest_atoms_Å": ["Be 0.00 0.00 0.00", "O -0.79 -1.25 -0.73", "O 1.25 -0.79 0.73", "O -1.25 0.79 0.73", "O 0.79 1.25 -0.73"]}, "Bader_charges_and_volumes_in_r²SCAN": "Be +1.75 e and 1.4 Å³; the perfect host's O -1.31 e and 13.2 Å³; the perfect host's Sn +2.63 e and 9.9 Å³", "elastic_dipole_eV": {"r²SCAN": [4.3, 4.3, 4.3, 0.0, 0.0, 0.0], "HSE06": [4.2, 4.2, 4.1, 0.0, 0.0, 0.0], "PBEsol": [3.9, 3.9, 4.1, 0.0, 0.0, 0.0]}, "relaxation_volume_Å3": {"r²SCAN": 3.4, "HSE06": 3.3, "PBEsol": 3.4}, "relaxation_volume_with_the_Fermi_level_at_the_conduction_band_Å3": {"r²SCAN": 20.5, "HSE06": 20.9, "PBEsol": 20.6}}, "saddle": {"charge": 2, "net_spin_μB": 0, "structure_in_r²SCAN": {"point_group_within_0.1_Å": "1", "in_words": "One Be lies between the sites, with 3 O at 1.58 to 1.70 Å. The host's other largest moves are Sn by 0.39 Å.", "nearest_atoms_Å": ["Be 0.00 0.00 0.00", "O 1.05 -1.18 -0.10", "O -1.53 0.46 -0.10", "O 0.57 0.97 1.27", "Sn -0.31 2.39 -0.13"]}, "Bader_charges_and_volumes_in_r²SCAN": "Be +1.76 e and 1.4 Å³", "elastic_dipole_eV": {"r²SCAN": [4.8, 6.4, 1.6, -0.1, 0.1, 1.3], "HSE06": [4.9, 6.6, 1.4, -0.1, 0.1, 1.4], "PBEsol": [4.6, 5.5, 1.5, 0.0, 0.2, 1.3]}, "relaxation_volume_Å3": {"r²SCAN": 3.9, "HSE06": 3.9, "PBEsol": 3.8}, "relaxation_volume_with_the_Fermi_level_at_the_conduction_band_Å3": {"r²SCAN": 21.0, "HSE06": 21.5, "PBEsol": 21.0}}, "hop": {"largest_moves_between_its_ends": "Be by (0.0, 0.0, -1.6) Å", "barrier_eV": {"r²SCAN": 0.77, "HSE06": 0.77, "PBEsol": 0.73}, "migration_dipole_eV": {"r²SCAN": [0.6, 2.1, -2.7, -0.1, 0.1, 1.3], "HSE06": [0.6, 2.3, -2.7, -0.1, 0.1, 1.4], "PBEsol": [0.6, 1.6, -2.7, 0.0, 0.2, 1.3]}, "migration_volume_Å3": {"r²SCAN": 0.5, "HSE06": 0.6, "PBEsol": 0.4}, "slopes_of_the_barrier": {"meV_per_%_of_biaxial_strain": {"(0 0 1)": {"r²SCAN": -45, "HSE06": -48, "PBEsol": -41}}, "meV_per_%_of_strain_under_uniaxial_stress": {"[1 0 0]": {"r²SCAN": 3, "HSE06": 3, "PBEsol": 0}, "[0 1 0]": {"r²SCAN": -21, "HSE06": -23, "PBEsol": -15}}}, "classical_rates_with_an_assumed_prefactor_of_1e13_per_s": {"at_400_°C": {"log10_of_hops_per_s": {"r²SCAN": 7.2, "HSE06": 7.2, "PBEsol": 7.5}, "factor_at_1_GPa_of_pressure": {"r²SCAN": 0.95, "HSE06": 0.94, "PBEsol": 0.96}, "range_of_the_methods_in_decades": 0.3}}}, "agreement_of_the_methods": "Each of the defect's volumes and slopes has 3 methods. Of the 7 that aren't close to zero, they agree on every sign, and their range is a median 4% of the largest size.", "series_in_r²SCAN": {"hydrostatic_pressure": {"volume_change_%": [-1.5, 0.0, 1.5], "pressure_GPa": [3.18, 0.0, -2.92], "lowest_form": {"mean_distance_from_Be_to_its_4_nearest_O_Å": [1.645, 1.651, 1.656]}, "saddle": {"mean_distance_from_Be_to_its_3_nearest_O_Å": [1.626, 1.629, 1.632]}, "barrier_eV": [0.782, 0.774, 0.763]}, "biaxial_strain_on_(0 0 1)": {"strain_%": [-2.0, -1.0, 0.0, 1.0, 2.0], "stress_GPa": [-6.9, -3.34, 0.0, 3.11, 6.0], "volume_change_per_unit_strain": 1.31, "lowest_form": {"mean_distance_from_Be_to_its_4_nearest_O_Å": [1.637, 1.644, 1.651, 1.658, 1.666]}, "saddle": {"mean_distance_from_Be_to_its_3_nearest_O_Å": [1.617, 1.624, 1.629, 1.633, 1.633]}, "barrier_eV": [0.855, 0.817, 0.774, 0.726, 0.673]}, "uniaxial_stress_along_[1 0 0]_unless_another_is_named": {"strain_%": [-1.0, 0.0, 1.0], "stress_GPa": [-1.27, 0.0, 1.29], "volume_change_per_unit_strain": 0.26, "lowest_form": {"mean_distance_from_Be_to_its_4_nearest_O_Å": [1.649, 1.651, 1.652]}, "saddle": {"direction": ["[1 0 0]", null, "[0 1 0]"], "mean_distance_from_Be_to_its_3_nearest_O_Å": [1.623, 1.629, 1.625]}, "barrier_eV": [0.77, 0.774, 0.751]}}, "run_times": ["r²SCAN relaxation and search for lower states of the perfect supercell, in the DFT code (120 atoms): 69 s on 8 vCPUs (AMD EPYC).", "r²SCAN relaxation and search for lower states, in the DFT code (121 atoms): 117 s on 8 vCPUs (AMD EPYC 9755).", "r²SCAN relaxations and searches for lower states under strain of the perfect supercell, in the DFT code, 4 runs (120 atoms): 148 to 257 s each on 8 vCPUs (AMD EPYC, Intel Xeon).", "r²SCAN relaxations and searches for lower states under strain, in the DFT code (121 atoms): 895 s on 8 vCPUs (AMD EPYC 9755).", "r²SCAN saddle search and search for lower states, in the DFT code (121 atoms): 516 s on 8 vCPUs (AMD EPYC 9755).", "r²SCAN saddle searches and searches for lower states under strain, in the DFT code (121 atoms): 949 s on 8 vCPUs (AMD EPYC 9755).", "HSE06 relaxation and search for lower states of the perfect supercell, in the DFT code (120 atoms): 27 s on one H200.", "HSE06 relaxation and search for lower states, in the DFT code (121 atoms): 24 s on one H100.", "HSE06 saddle search and search for lower states, in the DFT code (121 atoms): 23 s on one H100.", "PBEsol relaxation and search for lower states of the perfect supercell, in the DFT code (120 atoms): 44 s on 8 vCPUs (AMD EPYC).", "PBEsol relaxation and search for lower states, in the DFT code (121 atoms): 69 s on 8 vCPUs (AMD EPYC 9755).", "PBEsol saddle search and search for lower states, in the DFT code (121 atoms): 96 s on 8 vCPUs (AMD EPYC 9755)."]}